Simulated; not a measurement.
{"material": "amorphous Si oxynitride with 29% N", "nominal_atomic_percent": {"N": 18.44, "O": 45.15, "Si": 36.41}, "how_its_cells_were_made": "The learned potential PET-MAD-S 1.6 cooled 6 melts of about 98 atoms (starting temperature 4100 to 4400 K) at 90 to 96 K/ps, with its pressure corrected to DFT's, to 45% of their starting temperature, and then to 300 K in a few ps. VASP, in r²SCAN+rVV10 without spin, then relaxed each glass's atoms and volume at 0 K. Springs kept the hot anions from pairing. So fast a quench leaves more disorder than a real glass has, and the composition may really crystallise or unmix.", "cell": "Number 1 of 6. One cell's values scatter about the glass's.", "atoms_in_the_cell": {"N": 18, "O": 45, "Si": 36}, "structure": {"method": "A learned potential's quench, last relaxed in r²SCAN+rVV10 by our DFT code.", "cubic_cell_side_angstrom": 10.939, "positions_angstrom": {"N": [[2.99, 5.16, 3.45], [2.82, 0.21, 8.07], [3.25, 6.63, 1.22], [7.79, 10.18, 0.72], [3.44, 4.91, 9.75], [4.1, 2.55, 7.86], [5.71, 8.42, 5.72], [3.5, 9.5, 1.66], [7.36, 9.88, 6.83], [8.22, 10.69, 3.01], [5.41, 6.58, 3.29], [1.16, 8.5, 0.83], [4.07, 0.82, 3.35], [1.21, 4.51, 5.48], [1.89, 2.68, 3.32], [3.18, 6.84, 5.56], [0.1, 8.31, 9.62], [5.48, 3.15, 9.92]], "O": [[5.0, 9.5, 8.16], [8.52, 4.59, 7.17], [10.1, 6.7, 1.23], [1.77, 8.1, 3.25], [10.45, 2.49, 4.44], [7.84, 9.12, 9.25], [9.31, 0.25, 8.54], [1.55, 10.9, 3.8], [7.54, 7.85, 2.04], [3.02, 9.4, 10.01], [4.41, 0.65, 0.08], [5.84, 9.7, 2.69], [10.74, 4.79, 3.2], [5.53, 9.21, 10.69], [4.39, 4.11, 1.87], [3.89, 9.01, 4.14], [9.39, 0.27, 5.35], [1.07, 0.02, 10.21], [2.53, 2.24, 9.96], [10.02, 4.19, 0.85], [6.24, 5.71, 0.83], [0.64, 1.66, 8.25], [10.5, 9.34, 3.77], [8.2, 5.45, 2.56], [7.14, 2.23, 7.81], [6.58, 0.55, 9.73], [9.19, 1.72, 1.13], [6.62, 1.57, 1.24], [4.91, 0.34, 6.34], [6.07, 4.07, 6.84], [1.43, 9.03, 5.64], [1.09, 6.04, 10.5], [9.57, 2.32, 6.95], [7.7, 3.69, 0.05], [7.93, 2.68, 5.23], [9.45, 6.5, 8.65], [2.66, 1.53, 5.63], [0.68, 7.05, 7.13], [9.63, 2.65, 9.62], [7.62, 6.99, 6.89], [7.01, 5.49, 9.19], [1.99, 4.19, 1.07], [8.34, 8.64, 4.75], [9.7, 8.84, 7.37], [2.73, 8.35, 7.77]], "Si": [[3.62, 3.34, 9.41], [4.33, 10.18, 3.05], [0.22, 7.25, 0.12], [9.98, 1.71, 8.38], [3.43, 9.62, 8.39], [1.14, 9.37, 4.08], [4.19, 9.97, 0.24], [10.5, 7.64, 8.14], [8.02, 0.71, 1.57], [4.6, 7.65, 4.67], [9.36, 1.88, 5.4], [9.77, 5.29, 2.02], [9.17, 3.04, 0.17], [4.2, 5.72, 2.39], [2.5, 8.11, 1.78], [7.39, 8.33, 6.01], [9.14, 10.02, 4.25], [1.79, 1.05, 9.16], [2.8, 3.78, 2.41], [2.61, 1.23, 3.98], [5.79, 1.53, 10.78], [5.67, 9.89, 6.71], [2.42, 5.43, 4.96], [6.92, 9.96, 10.26], [3.6, 1.21, 6.87], [2.51, 5.42, 0.08], [7.32, 9.43, 2.17], [7.59, 3.38, 6.66], [8.58, 9.86, 7.99], [6.88, 6.39, 2.25], [1.21, 9.37, 10.36], [6.52, 4.65, 10.52], [5.71, 2.98, 8.03], [0.61, 3.66, 4.15], [8.09, 5.91, 8.0], [1.99, 7.77, 6.46]]}}, "density": {"method": "The volume that VASP's r²SCAN+rVV10 gave after the learned potential's quench.", "known_error": "It was 4% from the measured density (root mean square) in 45 oxide glasses and dense films.", "g_per_cm3": 2.52}, "thermal_conductivity": {"method": "Calculated by the harmonic theory of Allen and Feldman, in r²SCAN+rVV10 without spin, by our plane-wave PAW DFT code. That relaxed the cell's atoms again at its volume, to 0.003 eV/Å, and found its force constants by perturbation theory, at 500 eV and Γ. They were interpolated to 4×4×4 wavevectors, with the long-ranged forces of the Born charges. A mode's diffusivity sums its couplings to the others by the heat flux, and we gave that sum's delta function a Gaussian's standard deviation of 1.7 meV, which is four spacings of the lower half of the modes. The modes have Bose–Einstein statistics, and the structure is frozen at every temperature. Anharmonicity, the long free paths of sound waves, any electrons' heat and a film's interfaces are left out.", "known_error": "It usually reads low, and it failed its check on films. For about 55 bulk oxide glasses at room temperature, it gave a median 0.8 of the measured value, and 0.65 to 1.1 for eight in ten. About a quarter of those were measured as diffusivities, which we multiplied by our own heat capacities. For 19 oxide and nitride films the median was 0.8 too, but that range was 0.5 to 1.6, and it predicted the changes between one laboratory's films no better than assuming none. In–Zn and In–Ga–Zn oxides read 0.45 to 0.75, and no oxide of Hf or Zr could be checked. Other temperatures are nearly unchecked, and the cold values can be much lower still, as Si₃N₄'s was at 100 K.", "at_300_k_w_per_m_k": 0.967, "along_x_y_and_z_at_300_k_w_per_m_k": [1.03, 0.978, 0.897], "by_temperature_w_per_m_k": {"100 K": 0.418, "150 K": 0.623, "200 K": 0.773, "250 K": 0.883, "300 K": 0.967, "400 K": 1.08, "500 K": 1.16, "600 K": 1.2}}, "dielectric_response": {"method": "Perturbation theory in r²SCAN+rVV10 by our DFT code, on a shifted 2×2×2 mesh, with the ions' part from the harmonic modes at Γ. One soft mode can dominate that part in a cell.", "known_error": "These weren't themselves checked against measurements. In 356 oxide cells both constants were a median 2% above those of a method in VASP, whose static constant erred by about 25% against measured oxides. That one was 1.6 to 1.8 times too high for five of nine films with much La or Zr, and only 0.4 to 0.6 of the four highest measured constants, those of Nb₂O₅, SrTa₂O₆, LaLuO₃ and a bismuth borate.", "electronic_dielectric_constant": 2.68, "static_dielectric_constant": 5.12, "mean_born_charges_e": {"N": -2.0, "O": -1.74, "Si": 3.18}}, "run_times": ["r²SCAN+rVV10 relaxation, perturbation theory with a field and Allen–Feldman sums in our DFT code (99 atoms): 371 s on 16 vCPUs (AMD EPYC)."]}